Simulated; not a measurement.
{"series": "Ir(CH2CHCH2)2(CH2CCH2)*, on the clean faces of conductors", "what_changes": "the face", "about": "These values are gathered from the members' own records, and the series may have further members that aren't given here. A pair of members is compared in the methods that have both. The methods disagree on it if two put it in opposite orders, each by more than any stated margin, and it's otherwise too close to tell if one is within that margin. Signs are counted likewise. A percentage is null where the mean size is within the margin. Agreement between methods doesn't show that they're right.", "quantities": [{"quantity": "the energy of Ir(solid) + 9 CH4(g) → Ir(CH2CHCH2)2(CH2CCH2)* + 11 H2(g), in eV", "methods_and_checks": ["Plane-wave PAW DFT. rev-vdW-DF2 made the structures and vibrations, from starts that learned potentials proposed, and r²SCAN+rVV10, optB88-vdW and RPBE are single points on those structures. optB88-vdW is close kin to rev-vdW-DF2, so their agreement shows little, and RPBE has no dispersion, so it binds large fragments too weakly. A star marks what is adsorbed. Each fragment is alone in its cell on a clean face, where a film that grows is crowded and rough. Energies are electronic, with no zero-point energy unless they say so. Against 9 binding energies of H, O and small molecules on Ru, Rh and Ir, derived from measurements, the mean absolute error was 0.33 eV (29% of the mean size) in rev-vdW-DF2, 0.49 (43%) in r²SCAN+rVV10, 0.33 (29%) in optB88-vdW and 0.29 (25%) in RPBE. In rev-vdW-DF2, all of them were too strong. RPBE's error is mostly that of NH₃ and two alkanes, which it binds too weakly or not at all. In rev-vdW-DF2, 7 differences between them of over 0.2 eV (0.61 on average) were 25% off, and 100% had the right sign. So rev-vdW-DF2 missed our pass mark (0.2 eV and 25%, with differences under 50% off and 85% right in sign). Trends between faces are barely tested. No measured case had a halogen, a precursor or a large ligand, or was on Mo or a compound. In all 26 whole reactions that were checked against tabulated enthalpies (of metal halides, carbonyls and RuO₄), all four methods put the way from the gaseous precursor to the film too far uphill, by a mean 1.6 to 1.9 eV a molecule (47% to 57% of the mean size). Their spread doesn't show this error, and how it's shared among the steps is unknown."], "members": [{"member": "Ir(111)", "rev-vdW-DF2": 6.98, "r²SCAN+rVV10": 7.49, "optB88-vdW": 6.99, "RPBE": 10.57}, {"member": "Ir(211)", "rev-vdW-DF2": 5.15, "r²SCAN+rVV10": 5.58, "optB88-vdW": 5.27, "RPBE": 8.73}, {"member": "IrSi(011)", "rev-vdW-DF2": 7.6, "r²SCAN+rVV10": 8.03, "optB88-vdW": 7.72, "RPBE": 10.84}], "agreement": {"margin": 0.05, "all methods but RPBE": {"on_each_member's_sign": {"agree": 3, "disagree": 0}, "on_each_pair's_order": {"agree": 3, "disagree": 0}}, "all methods": {"on_each_member's_sign": {"agree": 3, "disagree": 0}, "on_each_pair's_order": {"agree": 3, "disagree": 0}}, "r²SCAN+rVV10 against rev-vdW-DF2": {"on_each_member's_sign": {"agree": 3, "disagree": 0}, "on_each_pair's_order": {"agree": 3, "disagree": 0}, "mean_difference": 0.457, "mean_absolute_difference_as_percent_of_the_mean_size": 6.9, "mean_absolute_difference_in_changes_between_members_as_percent_of_their_mean_size": 3.3}, "optB88-vdW against rev-vdW-DF2": {"on_each_member's_sign": {"agree": 3, "disagree": 0}, "on_each_pair's_order": {"agree": 3, "disagree": 0}, "mean_difference": 0.0833, "mean_absolute_difference_as_percent_of_the_mean_size": 1.3, "mean_absolute_difference_in_changes_between_members_as_percent_of_their_mean_size": 4.5}, "RPBE against rev-vdW-DF2": {"on_each_member's_sign": {"agree": 3, "disagree": 0}, "on_each_pair's_order": {"agree": 3, "disagree": 0}, "mean_difference": 3.47, "mean_absolute_difference_as_percent_of_the_mean_size": 52.8, "mean_absolute_difference_in_changes_between_members_as_percent_of_their_mean_size": 14.3}}}]}